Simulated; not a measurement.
{"formula": "TiFeSn", "space_group": "Pnma", "property": "magnetocrystalline anisotropy and orbital moments", "method": {"name": "r²SCAN with spin–orbit coupling, in the projected form, by second variation, summed by tetrahedra, without the spins' canting", "program": "dft", "known_error": "On 20 ferromagnetic metals in our tests, given their measured structures and orders, it had the measured easy direction for 16 and the anisotropy constant within a factor of two for 10, but another order can reverse its sign. r²SCAN has no unique form for spins that can tilt. On 60 random magnets with small cells, in the DFT code but with smearing, older PAW data and coarser k-meshes, the spin–orbit part in its multicollinear form, which we trust less, differed from the projected form's by a median of 21%, and had the other sign for 6."}, "notes": ["These values belong to the calculated collinear order, which may well not be the real one, and another order would have others.", "The anisotropy is for 0 K, and includes the dipolar energy. We haven't tested the orbital moments against measurements.", "The remaining notes are on the crystal's structure and ground state.", "r²SCAN puts the magnetic metals Cr, Fe and Co too low in energy beside many of their compounds, so one that has been made can seem unstable, most of all where that element is among its competing phases.", "r²SCAN can give a metal moments that are too large, or that the real one lacks, and can choose the wrong order."], "caution": "The crystal's structure or ground state is in some doubt; see the notes after the results.", "values": {"anisotropy_constant_MJ_per_m3": 0.83, "anisotropy_energy_meV_per_magnetic_atom": 0.26, "easy_axis": "a", "hard_axis": "c", "direction_is_clear_of_the_k_point_error": true, "orbital_moments_μB": {"spins along a": {"Ti": -0.017, "Fe": 0.059}, "spins along b": {"Ti": -0.011, "Fe": 0.056}}}, "structure": {"cell": {"a": 5.892, "b": 4.427, "c": 7.706}, "sites": [["Ti", "4c", 0.0018, 0.25, 0.2666], ["Fe", "4c", 0.1778, 0.25, 0.5772], ["Sn", "4c", 0.2149, 0.25, 0.9162]], "relaxed_in": "r²SCAN", "starting_structure": "a guess, made by putting other elements into a known structure and scaling its cell"}, "ground_state": {"method": "r²SCAN", "program": "dft", "energy_above_hull_meV_per_atom": 66, "magnetic_order": "antiferromagnetic"}, "notes_on_the_results": {"notes": ["In the calculated order, spins are parallel out to 3.27 Å, and opposed in all of the Fe–Fe pairs at 3.97 Å and in none at 4.43 Å. The real crystal's pattern can be another.", "Spin–orbit coupling is added to the collinear state by second variation. In r²SCAN the spin moments within atomic spheres are Ti ±0.48, Fe ±2.62 μB. The magnetic atoms are taken to be those of Fe.", "The easiest direction is a. Spins along b cost 0.259 meV per magnetic atom more, and along c, the hardest, 0.384. The barrier between the first two is K = 0.83 MJ/m³, to within about 0.02 from the k-points and how they are summed.", "In meV per magnetic atom, the energy along b less that along a is made of +0.245 from spin–orbit coupling in second variation with smearing, +0.013 from removing the smearing and +0.001 from the dipolar fields between the atoms (without a sample's shape). Half the change in each element's spin–orbit energy is Ti +0.037, Fe +0.235, Sn −0.029. That splits what two elements cause together equally between them, and would add up to the first part if second order were exact.", "Orbital moments are means over a site's atoms, projected on orthogonalised (Löwdin) atomic orbitals, in second variation, and positive where parallel to the atom's spin.", "The dipolar part is summed over the spin density of the run without spin–orbit coupling. It leaves out each atom's field on itself, taking an atom to be all the points that lie nearest to it. With touching spheres as the atoms, it would be +0.003 meV per magnetic atom, in place of +0.001.", "In its projected form, r²SCAN sees the spin density only along the direction that is being tested, so a tilt of the spins away from that direction has no exchange field. Symmetry lets the spins cant when they lie along some of these directions. The projected form leaves out the energy of that canting, which can exceed the whole anisotropy, and reverse its sign.", "The finest k-mesh has 2,000 points. The directions' energies are summed on it by tetrahedra, which have no smearing but converge more slowly with the k-mesh. The density, the spin and orbital moments and the elements' shares have a Gaussian smearing of 0.1 eV. The PAW data and the cutoff, of 561 eV, are the defaults of the DFT code.", "The remaining notes are on the crystal's structure and ground state.", "The crystal's relaxation moved far from the starting structure."]}, "run_times": {"this_property": ["r²SCAN single point (12 atoms, 250 k-points, spin-polarised): 34 s on 8 vCPUs (Intel Xeon).", "NumPy and SciPy, dipolar sum over the spin density: 4 s on 8 vCPUs (Intel Xeon).", "r²SCAN single point with force-theorem magnetic anisotropy, continued from the converged state (12 atoms, 250 k-points, 2,000-point k-mesh for the non-self-consistent bands, spin-polarised): 7.5 min on 8 vCPUs (Intel Xeon).", "Together these used 65 vCPU-minutes."]}}